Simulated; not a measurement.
{"formula": "Li4Co5SnO12", "space_group": "C2/m", "property": "relaxed structure and formation energy", "method": {"name": "r²SCAN+U (U = 2.3 eV on Co)", "program": "dft", "known_error": "On oxides and halides with a U in our tests, it missed measured formation enthalpies by 0.03 eV per atom and volumes by 1% on average. Its competing phases and elements may have used any of our builds. Put on one zero, their energies agreed within 0.13 meV per atom in nine of ten, but about one magnetic run in fifty ended in another state."}, "notes": ["A learned potential took the relaxation's first steps, and DFT finished it. No distortion of lower symmetry was looked for, except any that an order of spins or orbitals brings, so the crystal may be unstable against one.", "The values with spin–orbit coupling rest on a further run, with no atom moved and the spins started along c. All the others leave it out.", "The hull is built from a list of measured and predicted phases of these elements, in the same method. Most of those were relaxed by a learned potential and then loosely by DFT, which in a few left the potential's cell as it was.", "The energies of the metals with a U, and of O₂, F₂ and Cl₂, each have a shift that is fitted to measured formation enthalpies.", "A label such as Co1 counts that element's sites, in the structure's order.", "The formation energy is relative to bcc Li, Co's fitted energy, grey Sn and O₂'s fitted energy.", "Its gap is called direct or indirect in the zone of the magnetic cell, which is twice as large as the crystal's primitive cell and folds its bands.", "In our tests on oxides, the gap in r²SCAN with a U missed measured ones by 0.5 eV on average, and was about as often too wide as too narrow.", "r²SCAN+U can choose the wrong magnetic order, or give one to a crystal that really has none."], "caution": "Some of these results are doubtful; see the notes after them.", "values": {"formation_energy_eV_per_atom": -1.584, "energy_above_hull_meV_per_atom": 59, "band_gap_eV": 1.76, "gap_is_direct": false, "least_direct_gap_eV": 1.78, "density_g_per_cm3": 5.15, "volume_Å3_per_atom": 9.28, "magnetic_order": "antiferromagnetic", "kind_of_order_is_decided_in_this_method": true, "net_moment_μB_per_formula_unit": 0.0, "formation_energy_with_spin_orbit_eV_per_atom": -1.583, "band_gap_with_spin_orbit_eV": 1.73, "dimensions_of_bonding": 3, "is_polar": false, "nearest_neighbours_Å": {"Co–O": 1.87, "Sn–O": 2.05, "Li–O": 2.12}, "neighbours": {"Li": "6 O at 2.12 to 2.15 Å [LiO₆ octahedron, angles 81 to 101°]", "Co1 and Co3": "6 O at 1.87 to 1.91 Å [CoO₆ octahedron, angles 82 to 98°]", "Co2": "6 O (2 at 1.90, 2 at 1.93 and 2 at 1.94 Å) [CoO₆ octahedron, angles 83 to 98°]", "Sn": "6 O at 2.05 Å [SnO₆ octahedron, angles 84 to 96°]", "O1 and O3": "2 Co at 1.91 Å, 1 Sn at 2.05 Å and 2 Li at 2.13 to 2.14 Å", "O2 and O4": "3 Co at 1.87 to 1.94 Å and 2 Li at 2.12 to 2.15 Å"}, "shortest_distances_of_other_pairs_Å": {"Li–Co": 2.48, "Co–Co": 2.84, "Li–Li": 2.85, "Co–Sn": 2.85, "Li–Sn": 3.78}, "lowest_mixture_of_other_formulas": [{"formula": "LiCoO2", "space_group": "R-3m", "share_of_atoms": 0.727, "formation_energy_eV_per_atom": -1.699, "structure_is_from": "the Materials Project"}, {"formula": "SnO2", "space_group": "P4_2/mnm", "share_of_atoms": 0.136, "formation_energy_eV_per_atom": -1.968, "structure_is_from": "the Materials Project"}, {"formula": "Co3O4", "space_group": "Fd-3m", "share_of_atoms": 0.106, "formation_energy_eV_per_atom": -1.309, "structure_is_from": "the Materials Project"}, {"formula": "O2", "share_of_atoms": 0.03}], "energy_above_that_mixture_meV_per_atom": 59}, "structure": {"cell": {"a": 4.94, "b": 8.56, "c": 9.795, "beta": 99.63}, "sites": [["Li", "8j", 0.0855, 0.1665, 0.7569], ["Co", "2a", 0, 0, 0], ["Co", "4g", 0, 0.3343, 0], ["Co", "4h", 0, 0.1667, 0.5], ["Sn", "2d", 0, 0.5, 0.5], ["O", "4i", 0.108, 0, 0.3905], ["O", "4i", 0.289, 0, 0.8986], ["O", "8j", 0.1414, 0.3221, 0.3902], ["O", "8j", 0.1945, 0.1679, 0.1007]], "relaxed_in": "r²SCAN+U (U = 2.3 eV on Co)", "before_relaxation": {"source": "a calculated one from the Materials Project", "space_group": "C2/m", "cell": {"a": 4.995, "b": 8.666, "c": 9.832, "beta": 99.4}, "sites": [["Li", "8j", 0.0872, 0.1663, 0.7589], ["Co", "2a", 0, 0, 0], ["Co", "4g", 0, 0.3345, 0], ["Co", "4h", 0, 0.1666, 0.5], ["Sn", "2d", 0, 0.5, 0.5], ["O", "4i", 0.1073, 0, 0.389], ["O", "4i", 0.2912, 0, 0.8984], ["O", "8j", 0.1426, 0.3216, 0.3889], ["O", "8j", 0.1942, 0.1683, 0.1006]]}}, "notes_on_the_results": {"notes": ["Through its 6 O, Li shares a face with 1 Co, edges with 3 Li and 3 Co, and corners with 6 Co and 3 Sn. Through their 6 O, Co1 and Co2 each share edges with 4 Li and 6 Co, and corners with 4 Li. Through its 6 O, Co3 shares faces with 2 Li, edges with 3 Co and 3 Sn, and corners with 6 Li. Through its 6 O, Sn shares edges with 6 Co, and corners with 12 Li.", "No other structure of this formula was found to lie lower.", "Occupations of the d shells' natural orbitals, out of 1 for each spin, with U = 2.3 eV on Co: Co1, majority 1.00 × 3, 0.57, 0.56 and minority 1.00, 0.99, 0.43, 0.38, 0.17; Co2, 0.99 × 3, 0.34, 0.32 in both spins; Co3, 0.99 × 3, 0.34 × 2 in both spins.", "The electrons with a U may settle in several states, and this is the lowest that a search found in this cell."]}, "run_times": {"relaxation_and_ground_state": ["The learned potential PET-OMat, first guess at the structure, which DFT may not use (22 atoms): 12 s on 4 vCPUs (Intel Xeon).", "r²SCAN+U single point, 13 runs: from 11 s (22 atoms, 50 k-points, light settings) to 3.0 min (22 atoms, 50 k-points, spin-polarised) on 4 vCPUs (Intel Xeon), summing to 13 min.", "r²SCAN+U single point, 17 runs (spin-polarised): from 5 s (22 atoms, 72 k-points, light settings) to 2.3 min (44 atoms, 120 k-points) on 16 vCPUs, summing to 14 min.", "r²SCAN+U search for the lowest filling of the orbitals, 3 runs (spin-polarised, light settings): from 93 s (44 atoms, 9 k-points) to 35 min (22 atoms, 12 k-points) on 4 vCPUs (Intel Xeon), summing to 46 min.", "r²SCAN+U single point, 5 runs (22 atoms, spin-polarised): from 1.8 min to 14 min (both of those: 45 k-points) on 4 vCPUs (Intel Xeon), summing to 24 min.", "r²SCAN+U single point (22 atoms, 50 k-points, spin-polarised): 8.8 min on 16 vCPUs (Intel Xeon).", "r²SCAN+U relaxation, 2 runs (spin-polarised): 27 s (22 atoms, 50 k-points, 7 steps) and 67 s (44 atoms, 24 k-points, 5 steps) on 16 vCPUs (Intel Xeon).", "r²SCAN+U single point with band energies, 4 runs (44 atoms, spin-polarised): from 24 s (15 k-points, bands at 14 k-points) to 2.1 min (120 k-points, bands at 37 k-points) on 16 vCPUs, summing to 5.3 min.", "r²SCAN+U+SOC single point with band energies (44 atoms, 15 k-points, bands at 14 k-points): 74 s on 16 vCPUs (Intel Xeon).", "Together these used 14 vCPU-hours."]}}